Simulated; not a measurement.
{"formula": "Ba2Rh4InSb3", "space_group": "P-4m2", "property": "plasma frequency and Fermi velocity", "method": {"name": "r²SCAN", "program": "The DFT code and BoltzTraP2 26.3.1", "known_error": "In our tests on 28 metals, its plasma frequencies missed the measured ones by 13% in the median and were mostly too high, most of all in the magnets Fe and FeSn, at 1.7 and 2.6 times the measured."}, "notes": ["BoltzTraP2 interpolated the bands from 795 irreducible k-points. The sums over the Fermi surface are at 300 K, without spin–orbit coupling. The plasma frequency is Drude's, unscreened. All electrons are taken to have one mean free path λ, which isn't calculated. Correlations that make electrons heavier are left out.", "These are the figures of the magnetic order that is given, and can change much with that order.", "The remaining notes are on the crystal's structure and ground state.", "The magnetic orders were compared without spin–orbit coupling, which is strong on Rh, and can change which is lowest."], "caution": "The crystal's structure or ground state is in some doubt; see the notes after the results.", "structure": {"cell": {"a": 4.639, "c": 10.754}, "sites": [["Ba", "2g", 0, 0.5, 0.2481], ["Rh", "1a", 0, 0, 0], ["Rh", "1b", 0.5, 0.5, 0], ["Rh", "2g", 0, 0.5, 0.6276], ["In", "1c", 0.5, 0.5, 0.5], ["Sb", "1d", 0, 0, 0.5], ["Sb", "2g", 0, 0.5, 0.8758]], "relaxed_in": "r²SCAN", "starting_structure": "a calculated one from the Alexandria database"}, "values": {"plasma_frequency_eV": 3.4, "rms_fermi_velocity_1e5_m_per_s": 3.98, "resistivity_times_mean_free_path_1e-16_ohm_m2": 18.7, "lowest_plasma_frequency_eV": 2.48, "highest_plasma_frequency_eV": 3.77, "resistivity_times_mean_free_path_along_best_axis_1e-16_ohm_m2": 15.2, "resistivity_times_mean_free_path_along_worst_axis_1e-16_ohm_m2": 34.7}, "ground_state": {"method": "r²SCAN", "program": "dft", "energy_above_hull_meV_per_atom": 53, "magnetic_order": "antiferromagnetic", "kind_of_order_is_decided_in_this_method": false}, "notes_on_the_results": {"notes": ["The plasma frequency is 3.77 eV in the ab plane and 2.48 along c, with a root mean square of 3.40. On their own k-mesh, these sums have 0.65 states per eV and atom at the Fermi level.", "The resistivity times λ is 15.2 × 10⁻¹⁶ Ω m² in the ab plane and 34.7 along c, with a harmonic mean of 18.7.", "The remaining notes are on the crystal's structure and ground state.", "The magnetic order is undecided, since the lowest states are too close to rank with confidence. DFT often gives a metal weak moments that the real one lacks, so this one's may not be real."]}, "run_times": {"this_property": ["r²SCAN single point with band energies, 11 runs (20 atoms, 256 k-points, spin-polarised): from 72 s (bands at 30 k-points) to 6.1 min (bands at 320 k-points) on 16 vCPUs (AMD EPYC), summing to 42 min.", "BoltzTraP2, band interpolation and Boltzmann transport, 5 runs (20 atoms, 34 bands): from 5 s (30 irreducible k-points) to 11 s (795 irreducible k-points) on 4 vCPUs (Intel Xeon), summing to 33 s.", "Together these used 11 vCPU-hours."]}}